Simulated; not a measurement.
{"fragment": "AlH(CH3)2", "formula": "AlC2H7", "face": "NiAl(100)", "about": "Part of a network of reactions for the thermal atomic layer deposition of NiAl on itself. The slab was cut from the crystal at rev-vdW-DF2's lattice (a = 2.881 Å), and is 8.6 Å thick, with its lowest 57% of atoms held and Al outermost. In rev-vdW-DF2 its surface energy is 26% above that of the lowest face that was tried, (110), at chemical potentials midway between those of the film's equilibria with its two neighbouring solids. In rev-vdW-DF2's tests of this slab with Cl, CO and an adatom, a finer k-mesh than the energies' moved an energy of adsorption by up to 0.02 eV (1.4%), a wider cell (where the site was the same) by 0.007 eV (0.4%), and more held layers by 0.03 eV (1.9%), where the percentages are of those energies' mean size.", "method": "Plane-wave PAW DFT. rev-vdW-DF2 made the structures and vibrations, from starts that learned potentials proposed, and r²SCAN+rVV10, optB88-vdW and RPBE are single points on those structures. optB88-vdW is close kin to rev-vdW-DF2, so their agreement shows little, and RPBE has no dispersion, so it binds large fragments too weakly. A star marks what is adsorbed. Each fragment is alone in its cell on a clean face, where a film that grows is crowded and rough. Energies are electronic, with no zero-point energy unless they say so. The slab is Al48Ni36, with its lowest 48 atoms held, in a cell of 1.00 nm² by 27.5 Å, with a dipole correction. Its k-mesh is 2×2 shifted for structures and 3×3 shifted for energies, which are extrapolated from a Gaussian smearing of 0.2 eV. Each energy had a search for lower electronic states. rev-vdW-DF2's also tested for a magnet, and the other methods have spin only where it found one. Free molecules and solids were relaxed in rev-vdW-DF2 too, in cells and meshes of their own, and each method has one cutoff for them and the slab. Atoms count as bonded within 1.22 times the sum of their covalent radii plus 0.1 Å, and hollows of different stacking aren't told apart. Wavenumbers are with the slab held still, so by the reduced mass the stretch of a bond to one of its atoms is too low, by up to about half where that atom is much the lighter.", "search": "The learned potential PET-MAD relaxed 112 starts, which were made by bringing the free molecule down onto the face, and as that could put its centre on the slab, 48 more that were docked. It then tried 64 changes to the lowest. Another learned potential relaxed 144 more starts. DFT relaxed 5 of the proposed structures. Its state came from none of those searches' starts, but from a second search or a saddle's descent.", "known_errors": ["Against 9 binding energies of H, O and small molecules on Ru, Rh and Ir, derived from measurements, the mean absolute error was 0.33 eV (29% of the mean size) in rev-vdW-DF2, 0.49 (43%) in r²SCAN+rVV10, 0.33 (29%) in optB88-vdW and 0.29 (25%) in RPBE. In rev-vdW-DF2, all of them were too strong. RPBE's error is mostly that of NH₃ and two alkanes, which it binds too weakly or not at all. In rev-vdW-DF2, 7 differences between them of over 0.2 eV (0.61 on average) were 25% off, and 100% had the right sign. So rev-vdW-DF2 missed our pass mark (0.2 eV and 25%, with differences under 50% off and 85% right in sign). Trends between faces are barely tested. No measured case had a halogen, a precursor or a large ligand, or was on Mo or a compound.", "In all 26 whole reactions that were checked against tabulated enthalpies (of metal halides, carbonyls and RuO₄), all four methods put the way from the gaseous precursor to the film too far uphill, by a mean 1.6 to 1.9 eV a molecule (47% to 57% of the mean size). Their spread doesn't show this error, and how it's shared among the steps is unknown.", "A random 75 early fragments were searched again, about three times as hard and from another seed. In rev-vdW-DF2 that found a state over 0.1 eV lower (3% of a mean formation energy) in 6 of them, by at most 0.8 eV. The larger ones among them had had about 50 to 65 starts on PET-MAD, where later ones have 112."], "first_starts_that_became_something_else_on_PET-MAD": {"AlH(CH3)* + CH3*": 6}, "adsorption_energy_eV": {"reaction": "AlH(CH3)2(g) → AlH(CH3)2*", "rev-vdW-DF2": -2.17, "r²SCAN+rVV10": -2.44, "optB88-vdW": -2.15, "RPBE": -1.47, "range": "0.97 eV, 47% of their mean size (0.29 eV without RPBE)", "signs": "agree"}, "formation_energy_eV": {"reaction": "Al(solid) + 2 CH4(g) → AlH(CH3)2* + 0.5 H2(g)", "rev-vdW-DF2": -0.38, "r²SCAN+rVV10": -0.48, "optB88-vdW": -0.54, "RPBE": 0.34, "range": "0.88 eV, 202% of their mean size (0.16 eV without RPBE)", "signs": "differ, but only by RPBE's"}, "desorption": {"about": "Whole, by detailed balance with an ideal gas, assuming that every collision sticks with no barrier, on 15 sites a nm². It may react sooner. The adsorbate's atoms vibrate harmonically on a rigid slab, with imaginary modes and those under 50 cm⁻¹ raised to that, which understates the entropy of what is loosely bound.", "°C": [200, 300, 400], "rev-vdW-DF2_zero_point_change_on_adsorbing_eV": 0.04, "free_energy_of_adsorption_at_10_Pa_eV": {"rev-vdW-DF2": [-0.82, -0.55, -0.28], "r²SCAN+rVV10": [-1.09, -0.81, -0.55], "optB88-vdW": [-0.79, -0.52, -0.25], "RPBE": [-0.12, 0.15, 0.42]}, "log10_rate_constant_per_s": {"rev-vdW-DF2": [-4.7, -0.8, 1.9], "r²SCAN+rVV10": [-7.5, -3.2, -0.1], "optB88-vdW": [-4.4, -0.6, 2.1], "RPBE": [2.8, 5.3, 7.1], "range": [10.3, 8.5, 7.2], "range_without_RPBE": [3.1, 2.6, 2.2]}}, "in_rev-vdW-DF2": {"bonded": "Al to 4 Al; C to 1 Al; H to 1 Al", "bonds_to_the_slab_Å": {"Al1–Al(s)": [2.74, 2.8, 2.85, 2.91], "C2–Al(s)": [2.13], "H10–Al(s)": [1.69]}, "own_bonds_Å": {"Al1–C2": 2.25, "Al1–C6": 1.97, "Al1–H10": 1.82}, "bader_charge_e": -0.95, "bader_charges_e": {"Al1": 1.42, "C2": -0.91, "C6": -0.7}, "work_function_eV": {"clean": 4.22, "with_it": 4.13}, "largest_move_of_a_slab_atom_Å": 0.11, "wavenumbers_cm-1": "72 80 94 118 133 150 159 174 250 372 495 603 612 634 652 660 969 1167 1190 1375 1380 1392 1403 1507 2884 2928 2943 2999 3005 3012", "poses_and_their_eV_above_it_on_the_structures_mesh": [["Al to 4 Al; C to 1 Al; H to 1 Al", 0.0], ["Al to 2 Al; H to 1 Al", 0.2], ["Al to 4 Al and 1 Ni; C to 1 Al (×2); H to 1 Al", 0.35]], "structure_Å": "Al1 0.00 0.00 1.99; C2 -2.18 -0.52 2.23; H3 -3.24 -0.78 2.04; H4 -2.24 0.39 2.85; H5 -1.82 -1.37 2.84; C6 0.48 0.17 3.89; H7 1.58 0.27 3.99; H8 0.16 -0.71 4.48; H9 0.02 1.07 4.33; H10 0.31 -1.77 1.67; Al(s) -0.42 1.89 0.05; Al(s) 1.92 0.36 -0.02; Al(s) -2.09 -0.47 0.10; Al(s) 0.34 -2.11 0.01"}, "doubts": ["Some of these results are doubtful; see the notes after them."], "notes_on_the_results": {"doubts": ["In DFT 2 of its 5 starts didn't stay whole, and the lowest of those became AlH(CH3)* + CH3*, so this minimum may be a high and short-lived one, whose energy is no guide to how strongly the face binds it."]}, "run_times": ["a search for a fragment's poses with the learned potential PET-MAD (94 atoms): 1,160 s on 16 vCPUs (Intel Xeon).", "relaxations with a learned potential, and not DFT (94 atoms): 29 s on one shared H100.", "rev-vdW-DF2 relaxation of a slab, 6 runs (84 to 94 atoms): 53 to 688 s each on 16 vCPUs (AMD EPYC, Intel Xeon).", "rev-vdW-DF2 single point on a slab, with a search for lower electronic states, 3 runs (84 to 94 atoms): 37 to 893 s each on 16 vCPUs (AMD EPYC, Intel Xeon).", "r²SCAN+rVV10 single point on a slab, with a search for lower electronic states, 2 runs (84 to 94 atoms): 130 to 157 s each on 16 vCPUs (AMD EPYC).", "optB88-vdW single point on a slab, with a search for lower electronic states, 2 runs (84 to 94 atoms): 73 to 106 s each on 16 vCPUs (Intel Xeon).", "RPBE single point on a slab, with a search for lower electronic states, 2 runs (84 to 94 atoms): 44 to 84 s each on 16 vCPUs (Intel Xeon).", "rev-vdW-DF2 force constants of an adsorbate by finite differences in the DFT code, 2 runs (94 atoms): 619 to 943 s each on 16 vCPUs (Intel Xeon)."]}